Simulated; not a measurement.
{"material": "NbC on InAs(110)", "family": "semiconductors under one contact", "design": {"semiconductor": "InAs", "face": "(110)", "contact": "NbC"}, "name": "NbC on InAs(110)", "semiconductor": "InAs", "semiconductor_face": "(110)", "contact": "NbC", "contact_structure": "rock salt", "contact_space_group": "Fm-3m", "spin": "none, so any magnetic order is left out", "terminating_element": null, "segregated_element": null, "method": "Periodic cells of alternating semiconductor and contact, each with two interfaces and its own orientation of the contact, which takes the strain. The learned potential PET-MAD chose each cell's endings and arrangement. Our DFT code then relaxed all but the semiconductor's middle in r²SCAN (PAW, 480 eV). A barrier joins r²SCAN's Fermi level to the bulk's HSE06 band edges through the electrostatic potential in that middle, with spin–orbit coupling in the valence edge. It and the interface energy are means of the cell's two interfaces. The interface energy is against the bulk semiconductor and the strained contact, whose strain energy is the learned potential's, at the chemical potentials given, which are in the middle of any range that is left free, and against the pure element for any added atoms. That with no reservoir has each cell at the potentials that favour it least, of those that the two crystals allow. A relaxation has settled once its forces are under 0.12 eV/Å and the next step promises under 0.03 eV, or once they are under 0.35 eV/Å and two steps have gained under 0.03 eV.", "check_against_measurements": {"summary": "The calculated electron barriers were compared with 84 published values, for cleanly laid metals and a few silicides on 16 semiconductors, and their difference between two semiconductors under one contact was 0.42 eV off (root mean square), or 0.38 eV without two partly finished cases. Diamond, SiC, GaN and ZnO were then set aside, as their barriers had been 0.6 to 1.2 eV off in separate checks of changing the contact, and on the other eleven it was 0.30 eV off, against 0.58 eV for predicting none, with barriers that were 0.16 eV too low on average, and nearly 0.4 eV on ZnS, ZnTe and CdTe. The difference between two contacts on one III–V crystal was worse than predicting none, and so was that between two nitrides or other such compounds on Si or Ge. On Ge, counting a later comparison, six of the seven contacts that were calculated under 0.35 eV measure 0.49 to 0.60. The ordered alloys, InAs, GaSb, AlSb, AlP, BP, BAs, BeTe, CdSe, the polar faces of CdS, compound contacts on any of these but Si and Ge, hole barriers, interface energies and the effect of changing the face are unchecked.", "properties": {"electron barrier": {"bar": "missed, with an error in a change of 0.42 eV, against a bar of 0.40 and 1.50 for predicting no change, once two partly finished cases are counted", "least_change_taken_as_resolved": "0.45 eV"}}, "failed": {"a barrier's change between two contacts on one III–V crystal": "an error in a change of 0.22 eV, against a bar of 0.40 and 0.17 for predicting no change", "a barrier's change between two nitrides or other such compounds on Si or Ge": "an error in a change of 0.36 eV, against a bar of 0.40 and 0.26 for predicting no change"}}, "notes": ["arsenic's chemical potential is against its layers as r²SCAN relaxed them, which lie much further apart than in grey arsenic", "every interface is clean and at 0 K; the search lets the outer 3 to 4 Å of each crystal mix, which for a reactive metal can take up most or all of the contact, as that may be only 11 Å thick", "the search is short and can miss the lowest arrangement, and the barriers have no image lowering or band bending", "the k-mesh is shifted to leave out the zone's centre, so states at a band's very edge aren't sampled; a negative barrier means that the Fermi level lies in the band, and its size is rough", "VASP supplied the band edges' small steps from the k-mesh to the true extrema, and the spin–orbit shift"], "caution": "Some of these results are doubtful; see the notes after them.", "electron_barrier_eV": -0.45, "hole_barrier_eV": 0.7, "hse06_band_gap_eV": 0.25, "interface_energy_J_per_m2": 1.01, "interface_energy_with_no_reservoir_J_per_m2": 1.74, "values_are": "means over the cells", "cells_without_a_result": 0, "barrier_standard_error_eV": 0.13, "barrier_standard_error_is": "from these cells' scatter", "chemical_potentials_against_the_elements_eV": {"In": -0.39, "As": -0.39, "Nb": -0.69, "C": -0.69}, "cells": [{"contact_face": "(100)", "contact_strains_percent": [2.2, -3.6], "area_angstrom2": 79.1, "formula": "C40As38In39Nb48", "electron_barrier_eV": -0.58, "hole_barrier_eV": 0.83, "interface_energy_J_per_m2": 1.1, "k_mesh": [4, 2, 1], "largest_force_eV_per_angstrom": 0.088, "relaxation_settled": true, "thickest_mixed_layer_angstrom": 0.0, "contact_atoms": 88, "contact_atoms_over_3.6_angstrom_from_the_semiconductors": 64, "structure_from_the_learned_potential": {"lattice_angstrom": [[0.0, 6.108, 0.0], [-12.957, 0.0, 0.0], [1.248, -1.753, 41.079]], "species": ["C", "C", "C", "C", "C", "Nb", "C", "Nb", "C", "Nb", "C", "Nb", "Nb", "Nb", "Nb", "Nb", "Nb", "Nb", "Nb", "Nb", "Nb", "Nb", "Nb", "Nb", "C", "C", "C", "C", "C", "As", "As", "In", "In", "In", "In", "As", "As", "In", "In", "As", "As", "As", "In", "As", "In", "In", "In", "As", "In", "As", "In", "As", "In", "As", "In", "As", "In", "As", "In", "As", "In", "As", "In", "As", "In", "As", "In", "As", "In", "As", "In", "As", "In", "As", "In", "As", "In", "As", "In", "As", "In", "As", "In", "As", "In", "As", "In", "As", "In", "In", "As", "As", "In", "As", "As", "As", "In", "In", "As", "In", "In", "In", "In", "As", "As", "As", "C", "C", "C", "Nb", "Nb", "Nb", "Nb", "Nb", "Nb", "Nb", "Nb", "Nb", "Nb", "Nb", "Nb", "Nb", "Nb", "Nb", "C", "C", "Nb", "C", "C", "C", "C", "C", "C", "C", "C", "C", "C", "C", "C", "C", "C", "Nb", "Nb", "Nb", "Nb", "Nb", "Nb", "Nb", "Nb", "C", "C", "C", "C", "C", "C", "C", "C", "Nb", "Nb", "Nb", "Nb", "Nb", "Nb", "Nb", "Nb"], "cartesian_positions_angstrom": [[-3.418, 1.193, -18.233], [-6.657, 4.25, -18.251], [-9.886, 1.194, -18.256], [-3.418, 4.244, -18.23], [-9.884, 4.247, -18.247], [-8.256, 5.766, -18.389], [-0.171, 1.194, -18.252], [-1.79, 2.726, -18.367], [-0.178, 4.248, -18.247], [-5.06, 5.768, -18.352], [-6.659, 1.183, -18.208], [-11.497, 5.766, -18.319], [-11.533, 2.738, -18.326], [-8.252, 2.728, -18.285], [-5.039, 2.729, -18.269], [-1.806, 5.766, -18.255], [-0.086, 1.146, -16.163], [-3.44, 1.16, -16.138], [-9.938, 1.225, -16.152], [-9.934, 4.216, -16.137], [-3.427, 4.258, -16.114], [-0.127, 4.322, -16.119], [-6.668, 1.224, -16.074], [-6.658, 4.213, -16.054], [-8.287, 2.698, -15.992], [-11.544, 5.791, -15.998], [-5.053, 2.69, -15.96], [-1.758, 5.812, -15.948], [-11.468, 2.718, -15.935], [-8.389, 5.734, -14.593], [-4.945, 5.728, -14.553], [-1.877, 2.768, -14.152], [-11.874, 3.393, -13.578], [-6.464, 3.077, -13.56], [-12.796, 5.812, -12.017], [-2.006, 1.325, -11.951], [-10.869, 1.563, -11.944], [-8.604, 0.134, -11.937], [-4.301, 6.104, -11.914], [-6.41, 1.55, -11.502], [-8.695, 4.634, -9.799], [-4.25, 4.543, -9.773], [-2.114, 2.938, -9.775], [-0.002, 4.526, -9.712], [-10.81, 3.013, -9.695], [-6.495, 3.204, -9.483], [-4.28, 6.09, -7.573], [-2.148, 1.518, -7.565], [-8.658, 6.105, -7.559], [-10.803, 1.51, -7.552], [-0.008, 6.09, -7.552], [-6.471, 1.492, -7.51], [-10.797, 3.054, -5.399], [0.0, 4.581, -5.399], [-6.478, 3.054, -5.399], [-8.638, 4.581, -5.399], [-2.16, 3.054, -5.399], [-4.319, 4.581, -5.399], [-8.638, 0.0, -3.239], [-10.797, 1.527, -3.239], [-4.319, 0.0, -3.239], [-6.478, 1.527, -3.239], [0.0, 0.0, -3.239], [-2.16, 1.527, -3.239], [-6.478, 3.054, -1.08], [-8.638, 4.581, -1.08], [-2.16, 3.054, -1.08], [-4.319, 4.581, -1.08], [-10.797, 3.054, -1.08], [0.0, 4.581, -1.08], [-4.319, 0.0, 1.08], [-6.478, 1.527, 1.08], [0.0, 0.0, 1.08], [-2.16, 1.527, 1.08], [-8.638, 0.0, 1.08], [-10.797, 1.527, 1.08], [-2.16, 3.054, 3.239], [-4.319, 4.581, 3.239], [-10.797, 3.054, 3.239], [0.0, 4.581, 3.239], [-6.478, 3.054, 3.239], [-8.638, 4.581, 3.239], [0.0, 0.0, 5.399], [-2.16, 1.527, 5.399], [-8.638, 0.0, 5.399], [-10.797, 1.527, 5.399], [-4.319, 0.0, 5.399], [-6.478, 1.527, 5.399], [-6.518, 3.154, 7.459], [-10.767, 3.154, 7.46], [-0.046, 4.5, 7.548], [-4.281, 4.503, 7.551], [-2.164, 2.892, 7.621], [-8.641, 4.719, 7.659], [-10.871, 1.697, 9.642], [-6.414, 1.702, 9.644], [-12.784, 5.976, 9.691], [-4.499, 5.986, 9.691], [-2.159, 1.18, 9.698], [-8.642, 0.249, 9.811], [-2.169, 3.102, 11.471], [-11.894, 2.594, 11.925], [-5.397, 2.594, 11.935], [-8.641, 5.532, 12.344], [-5.297, 5.568, 12.387], [-11.989, 5.574, 12.39], [-8.642, 2.505, 13.788], [-2.165, 5.556, 13.838], [-2.164, 2.448, 13.832], [-7.104, 0.985, 13.878], [-10.181, 0.985, 13.879], [-0.658, 4.039, 13.896], [-3.671, 4.037, 13.901], [-10.178, 4.039, 13.885], [-7.108, 4.038, 13.89], [-0.658, 0.933, 13.931], [-3.669, 0.934, 13.929], [-8.645, 2.499, 16.063], [-11.883, 2.5, 16.102], [-5.404, 2.501, 16.105], [-11.869, 5.546, 16.104], [-5.419, 5.544, 16.109], [-2.168, 2.501, 16.128], [-2.165, 5.531, 16.127], [-7.022, 0.965, 15.991], [-10.267, 0.964, 15.992], [-8.644, 5.553, 16.124], [-10.265, 4.029, 16.003], [-7.024, 4.028, 16.011], [-0.54, 0.96, 16.039], [-3.792, 0.959, 16.031], [-0.54, 4.021, 16.034], [-3.792, 4.022, 16.044], [-11.881, 5.548, 18.309], [-8.645, 5.548, 18.312], [-5.41, 5.548, 18.318], [-2.166, 5.547, 18.365], [-11.885, 2.494, 18.299], [-8.645, 2.494, 18.332], [-5.406, 2.493, 18.298], [-2.166, 2.491, 18.359], [-10.261, 0.976, 18.22], [-7.027, 0.975, 18.216], [-3.787, 0.966, 18.241], [-0.55, 0.967, 18.26], [-10.266, 4.018, 18.223], [-7.03, 4.018, 18.235], [-3.781, 4.021, 18.262], [-0.547, 4.022, 18.246], [-10.259, 4.021, 20.508], [-7.022, 4.021, 20.536], [-3.79, 4.02, 20.554], [-0.546, 4.021, 20.532], [-10.266, 0.967, 20.513], [-7.027, 0.966, 20.515], [-3.783, 0.966, 20.534], [-0.542, 0.966, 20.554], [-8.647, 5.56, 20.603], [-5.404, 5.57, 20.617], [-2.166, 5.549, 20.642], [-11.877, 5.543, 20.616], [-8.649, 2.488, 20.614], [-5.408, 2.478, 20.597], [-2.164, 2.497, 20.638], [-11.874, 2.506, 20.604]]}, "structure_relaxed_in_r2scan": {"lattice_angstrom": [[0.0, 6.108, 0.0], [-12.957, 0.0, 0.0], [1.288, -1.76, 41.03]], "species": ["C", "C", "C", "C", "C", "Nb", "C", "Nb", "C", "Nb", "C", "Nb", "Nb", "Nb", "Nb", "Nb", "Nb", "Nb", "Nb", "Nb", "Nb", "Nb", "Nb", "Nb", "C", "C", "C", "C", "C", "As", "As", "In", "In", "In", "In", "As", "As", "In", "In", "As", "As", "As", "In", "As", "In", "In", "In", "As", "In", "As", "In", "As", "In", "As", "In", "As", "In", "As", "In", "As", "In", "As", "In", "As", "In", "As", "In", "As", "In", "As", "In", "As", "In", "As", "In", "As", "In", "As", "In", "As", "In", "As", "In", "As", "In", "As", "In", "As", "In", "In", "As", "As", "In", "As", "As", "As", "In", "In", "As", "In", "In", "In", "In", "As", "As", "As", "C", "C", "C", "Nb", "Nb", "Nb", "Nb", "Nb", "Nb", "Nb", "Nb", "Nb", "Nb", "Nb", "Nb", "Nb", "Nb", "Nb", "C", "C", "Nb", "C", "C", "C", "C", "C", "C", "C", "C", "C", "C", "C", "C", "C", "C", "Nb", "Nb", "Nb", "Nb", "Nb", "Nb", "Nb", "Nb", "C", "C", "C", "C", "C", "C", "C", "C", "Nb", "Nb", "Nb", "Nb", "Nb", "Nb", "Nb", "Nb"], "cartesian_positions_angstrom": [[-3.457, 1.202, -18.274], [-6.69, 4.254, -18.283], [-9.919, 1.196, -18.285], [-3.451, 4.25, -18.274], [-9.924, 4.254, -18.294], [-8.284, 5.765, -18.373], [-0.203, 1.197, -18.299], [-1.792, 2.73, -18.392], [-0.209, 4.258, -18.294], [-5.126, 5.77, -18.365], [-6.692, 1.196, -18.247], [-11.547, 5.771, -18.358], [-11.56, 2.736, -18.362], [-8.284, 2.733, -18.314], [-5.079, 2.738, -18.302], [-1.818, 5.778, -18.31], [-0.129, 1.158, -16.2], [-3.461, 1.165, -16.198], [-9.968, 1.23, -16.177], [-9.979, 4.22, -16.177], [-3.428, 4.256, -16.172], [-0.179, 4.334, -16.165], [-6.709, 1.239, -16.097], [-6.71, 4.19, -16.09], [-8.323, 2.707, -16.074], [-11.594, 5.8, -16.098], [-5.098, 2.694, -16.086], [-1.789, 5.816, -15.983], [-11.501, 2.725, -15.982], [-8.418, 5.74, -14.655], [-4.976, 5.718, -14.603], [-1.907, 2.724, -14.206], [-11.913, 3.376, -13.598], [-6.435, 3.086, -13.534], [-12.76, 5.815, -11.984], [-1.998, 1.321, -11.956], [-10.844, 1.574, -11.948], [-8.587, 0.126, -12.023], [-4.3, 6.09, -12.0], [-6.399, 1.533, -11.488], [-8.695, 4.653, -9.816], [-4.243, 4.554, -9.798], [-2.111, 2.923, -9.799], [-0.006, 4.516, -9.672], [-10.808, 3.011, -9.714], [-6.496, 3.212, -9.513], [-4.276, 6.084, -7.603], [-2.15, 1.523, -7.559], [-8.654, 6.108, -7.582], [-10.799, 1.516, -7.546], [-0.006, 6.097, -7.563], [-6.467, 1.502, -7.512], [-10.797, 3.054, -5.399], [0.0, 4.581, -5.399], [-6.478, 3.054, -5.399], [-8.638, 4.581, -5.399], [-2.16, 3.054, -5.399], [-4.319, 4.581, -5.399], [-8.638, 0.0, -3.239], [-10.797, 1.527, -3.239], [-4.319, 0.0, -3.239], [-6.478, 1.527, -3.239], [0.0, 0.0, -3.239], [-2.16, 1.527, -3.239], [-6.478, 3.054, -1.08], [-8.638, 4.581, -1.08], [-2.16, 3.054, -1.08], [-4.319, 4.581, -1.08], [-10.797, 3.054, -1.08], [0.0, 4.581, -1.08], [-4.319, 0.0, 1.08], [-6.478, 1.527, 1.08], [0.0, 0.0, 1.08], [-2.16, 1.527, 1.08], [-8.638, 0.0, 1.08], [-10.797, 1.527, 1.08], [-2.16, 3.054, 3.239], [-4.319, 4.581, 3.239], [-10.797, 3.054, 3.239], [0.0, 4.581, 3.239], [-6.478, 3.054, 3.239], [-8.638, 4.581, 3.239], [0.0, 0.0, 5.399], [-2.16, 1.527, 5.399], [-8.638, 0.0, 5.399], [-10.797, 1.527, 5.399], [-4.319, 0.0, 5.399], [-6.478, 1.527, 5.399], [-6.507, 3.158, 7.469], [-10.773, 3.159, 7.47], [-0.047, 4.518, 7.553], [-4.277, 4.518, 7.553], [-2.163, 2.89, 7.642], [-8.64, 4.724, 7.649], [-10.848, 1.714, 9.638], [-6.434, 1.716, 9.639], [-12.745, 6.002, 9.715], [-4.542, 5.998, 9.718], [-2.166, 1.142, 9.674], [-8.64, 0.222, 9.843], [-2.158, 3.068, 11.438], [-11.836, 2.557, 11.965], [-5.45, 2.558, 11.967], [-8.639, 5.527, 12.369], [-5.273, 5.549, 12.375], [-12.007, 5.553, 12.37], [-8.639, 2.494, 13.768], [-2.161, 5.578, 13.851], [-2.158, 2.448, 13.848], [-7.143, 0.996, 13.874], [-10.144, 0.995, 13.877], [-0.666, 4.041, 13.866], [-3.654, 4.04, 13.865], [-10.151, 3.999, 13.868], [-7.127, 3.999, 13.873], [-0.654, 0.944, 13.902], [-3.665, 0.947, 13.901], [-8.637, 2.503, 16.066], [-11.902, 2.494, 16.083], [-5.376, 2.494, 16.078], [-11.87, 5.542, 16.077], [-5.41, 5.54, 16.073], [-2.16, 2.505, 16.09], [-2.163, 5.537, 16.092], [-7.018, 0.966, 15.969], [-10.259, 0.966, 15.972], [-8.638, 5.547, 16.073], [-10.261, 4.022, 15.974], [-7.016, 4.019, 15.984], [-0.545, 0.967, 16.017], [-3.775, 0.966, 16.011], [-0.538, 4.02, 16.006], [-3.78, 4.017, 16.012], [-11.873, 5.548, 18.243], [-8.637, 5.547, 18.242], [-5.401, 5.547, 18.246], [-2.162, 5.548, 18.295], [-11.874, 2.493, 18.242], [-8.637, 2.493, 18.274], [-5.4, 2.492, 18.244], [-2.161, 2.491, 18.283], [-10.256, 0.968, 18.211], [-7.017, 0.969, 18.195], [-3.778, 0.964, 18.243], [-0.541, 0.965, 18.266], [-10.25, 4.017, 18.203], [-7.017, 4.019, 18.226], [-3.787, 4.017, 18.257], [-0.541, 4.02, 18.239], [-10.246, 4.024, 20.46], [-7.022, 4.022, 20.492], [-3.781, 4.018, 20.504], [-0.536, 4.02, 20.481], [-10.246, 0.964, 20.481], [-7.025, 0.96, 20.466], [-3.779, 0.962, 20.476], [-0.542, 0.967, 20.493], [-8.627, 5.546, 20.489], [-5.405, 5.554, 20.526], [-2.155, 5.538, 20.527], [-11.87, 5.551, 20.503], [-8.625, 2.483, 20.494], [-5.407, 2.482, 20.51], [-2.162, 2.498, 20.525], [-11.88, 2.507, 20.5]]}}, {"contact_face": "(110)", "contact_strains_percent": [-3.6, -3.6], "area_angstrom2": 52.8, "formula": "C25As26In24Nb32", "electron_barrier_eV": -0.32, "hole_barrier_eV": 0.57, "interface_energy_J_per_m2": 0.92, "k_mesh": [4, 4, 1], "largest_force_eV_per_angstrom": 0.111, "relaxation_settled": true, "thickest_mixed_layer_angstrom": 0.0, "contact_atoms": 57, "contact_atoms_over_3.6_angstrom_from_the_semiconductors": 38, "structure_from_the_learned_potential": {"lattice_angstrom": [[4.319, 6.108, 0.0], [-4.319, 6.108, 0.0], [-0.004, 1.476, 39.044]], "species": ["C", "C", "C", "C", "Nb", "Nb", "Nb", "Nb", "Nb", "Nb", "Nb", "Nb", "C", "C", "C", "C", "C", "Nb", "Nb", "Nb", "Nb", "As", "In", "In", "As", "As", "As", "As", "In", "In", "In", "As", "As", "In", "In", "As", "In", "As", "In", "As", "In", "As", "In", "As", "In", "As", "In", "As", "In", "As", "In", "As", "In", "As", "In", "As", "In", "As", "As", "As", "In", "In", "In", "In", "As", "As", "As", "As", "In", "In", "As", "Nb", "Nb", "Nb", "Nb", "C", "C", "C", "C", "Nb", "Nb", "Nb", "Nb", "Nb", "Nb", "Nb", "Nb", "C", "C", "C", "C", "Nb", "Nb", "Nb", "Nb", "C", "C", "C", "C", "Nb", "Nb", "Nb", "Nb", "C", "C", "C", "C"], "cartesian_positions_angstrom": [[-0.001, 0.514, -17.16], [-0.001, 6.565, -17.138], [0.0, 9.652, -17.136], [-0.001, 3.582, -17.124], [-2.163, 6.607, -17.063], [2.163, 6.608, -17.063], [-2.144, 3.576, -17.037], [2.145, 3.573, -17.035], [-0.0, 2.019, -15.618], [-0.001, 11.169, -15.582], [-0.0, 8.151, -15.58], [-0.001, 5.122, -15.543], [2.15, 8.129, -15.467], [-2.153, 8.125, -15.464], [-2.154, 5.093, -15.436], [2.15, 5.094, -15.439], [0.0, 9.611, -13.953], [2.242, 6.63, -13.943], [-2.239, 6.629, -13.938], [2.266, 3.513, -13.917], [-2.267, 3.511, -13.914], [0.001, 2.148, -12.899], [0.015, 5.244, -12.415], [-0.013, 11.374, -12.28], [1.244, 7.972, -11.866], [-1.251, 7.97, -11.863], [0.004, 4.483, -9.838], [0.011, 10.792, -9.673], [2.093, 9.172, -9.608], [-2.082, 9.182, -9.603], [0.002, 6.026, -7.628], [2.128, 7.598, -7.524], [-2.119, 7.601, -7.524], [0.005, 0.061, -7.51], [-2.16, 9.162, -5.399], [0.0, 10.689, -5.399], [-2.16, 3.054, -5.399], [0.0, 4.581, -5.399], [-4.319, 6.108, -3.239], [-2.16, 7.635, -3.239], [0.0, 6.108, -3.239], [2.16, 7.635, -3.239], [2.16, 3.054, -1.08], [0.0, 10.689, -1.08], [-2.16, 3.054, -1.08], [0.0, 4.581, -1.08], [-4.319, 6.108, 1.08], [-2.16, 7.635, 1.08], [0.0, 6.108, 1.08], [2.16, 7.635, 1.08], [-2.16, 9.162, 3.239], [0.0, 10.689, 3.239], [-2.16, 3.054, 3.239], [0.0, 4.581, 3.239], [-4.319, 6.108, 5.399], [-2.16, 7.635, 5.399], [0.0, 6.108, 5.399], [2.16, 7.635, 5.399], [-0.038, 10.654, 7.525], [0.03, 4.545, 7.525], [-2.164, 3.115, 7.522], [-2.164, 9.087, 7.615], [0.079, 6.142, 9.579], [4.233, 6.139, 9.582], [2.158, 7.766, 9.719], [-2.163, 7.544, 9.815], [0.911, 5.022, 11.9], [3.392, 5.022, 11.903], [-2.163, 8.383, 12.37], [2.16, 7.829, 12.416], [-2.162, 5.045, 12.835], [0.113, 9.629, 13.866], [-0.119, 3.52, 13.868], [0.112, 0.426, 13.885], [-0.117, 6.536, 13.886], [-0.02, 11.135, 15.368], [0.009, 5.028, 15.368], [-0.008, 8.084, 15.36], [-0.006, 1.972, 15.362], [2.155, 5.033, 15.464], [-2.166, 8.13, 15.477], [2.153, 8.04, 15.478], [-2.165, 5.027, 15.56], [-0.002, 9.606, 16.954], [-0.01, 3.498, 16.95], [-0.001, 0.451, 16.957], [-0.011, 6.561, 16.953], [2.153, 3.522, 17.034], [2.154, 6.538, 17.037], [-2.167, 6.59, 17.056], [-2.166, 3.469, 17.06], [-2.162, 8.095, 18.674], [2.158, 5.03, 18.656], [2.156, 8.077, 18.676], [-2.164, 5.03, 18.681], [-0.004, 11.13, 18.64], [-0.004, 1.978, 18.638], [-0.005, 5.028, 18.625], [-0.005, 8.082, 18.635], [-0.002, 3.516, 20.275], [-0.002, 6.548, 20.274], [-0.004, 9.599, 20.297], [-0.004, 0.454, 20.281], [2.155, 6.549, 20.317], [-2.163, 3.508, 20.315], [-2.163, 6.558, 20.309], [2.156, 3.514, 20.321]]}, "structure_relaxed_in_r2scan": {"lattice_angstrom": [[4.319, 6.108, 0.0], [-4.319, 6.108, 0.0], [-0.005, 1.472, 39.079]], "species": ["C", "C", "C", "C", "Nb", "Nb", "Nb", "Nb", "Nb", "Nb", "Nb", "Nb", "C", "C", "C", "C", "C", "Nb", "Nb", "Nb", "Nb", "As", "In", "In", "As", "As", "As", "As", "In", "In", "In", "As", "As", "In", "In", "As", "In", "As", "In", "As", "In", "As", "In", "As", "In", "As", "In", "As", "In", "As", "In", "As", "In", "As", "In", "As", "In", "As", "As", "As", "In", "In", "In", "In", "As", "As", "As", "As", "In", "In", "As", "Nb", "Nb", "Nb", "Nb", "C", "C", "C", "C", "Nb", "Nb", "Nb", "Nb", "Nb", "Nb", "Nb", "Nb", "C", "C", "C", "C", "Nb", "Nb", "Nb", "Nb", "C", "C", "C", "C", "Nb", "Nb", "Nb", "Nb", "C", "C", "C", "C"], "cartesian_positions_angstrom": [[0.002, 0.525, -17.17], [0.001, 6.586, -17.141], [0.002, 9.661, -17.147], [0.001, 3.577, -17.115], [-2.168, 6.628, -17.099], [2.171, 6.63, -17.101], [-2.152, 3.574, -17.101], [2.154, 3.573, -17.108], [0.001, 2.023, -15.647], [0.001, 11.161, -15.617], [0.002, 8.173, -15.62], [0.0, 5.112, -15.614], [2.157, 8.135, -15.475], [-2.154, 8.134, -15.477], [-2.16, 5.11, -15.458], [2.162, 5.111, -15.456], [0.002, 9.633, -14.036], [2.279, 6.639, -13.969], [-2.275, 6.639, -13.969], [2.276, 3.536, -13.979], [-2.273, 3.538, -13.98], [0.002, 2.196, -12.933], [0.003, 5.335, -12.461], [0.004, 11.348, -12.216], [1.263, 8.007, -11.884], [-1.263, 8.009, -11.881], [-0.003, 4.504, -9.874], [-0.001, 10.772, -9.62], [2.098, 9.171, -9.62], [-2.102, 9.173, -9.619], [-0.002, 6.014, -7.65], [2.12, 7.603, -7.518], [-2.123, 7.603, -7.518], [-0.001, 0.068, -7.498], [-2.16, 9.162, -5.399], [0.0, 10.689, -5.399], [-2.16, 3.054, -5.399], [0.0, 4.581, -5.399], [-4.319, 6.108, -3.239], [-2.16, 7.635, -3.239], [0.0, 6.108, -3.239], [2.16, 7.635, -3.239], [2.16, 3.054, -1.08], [0.0, 10.689, -1.08], [-2.16, 3.054, -1.08], [0.0, 4.581, -1.08], [-4.319, 6.108, 1.08], [-2.16, 7.635, 1.08], [0.0, 6.108, 1.08], [2.16, 7.635, 1.08], [-2.16, 9.162, 3.239], [0.0, 10.689, 3.239], [-2.16, 3.054, 3.239], [0.0, 4.581, 3.239], [-4.319, 6.108, 5.399], [-2.16, 7.635, 5.399], [0.0, 6.108, 5.399], [2.16, 7.635, 5.399], [-0.038, 10.655, 7.514], [0.037, 4.548, 7.514], [-2.16, 3.117, 7.514], [-2.16, 9.074, 7.629], [0.087, 6.138, 9.592], [4.232, 6.139, 9.59], [2.159, 7.772, 9.696], [-2.16, 7.544, 9.821], [0.898, 5.011, 11.896], [3.42, 5.01, 11.893], [-2.161, 8.382, 12.384], [2.157, 7.879, 12.385], [-2.161, 5.04, 12.871], [0.102, 9.636, 13.91], [-0.104, 3.528, 13.914], [0.069, 0.417, 13.93], [-0.078, 6.528, 13.926], [-0.018, 11.134, 15.407], [0.011, 5.03, 15.406], [-0.0, 8.091, 15.391], [-0.005, 1.98, 15.397], [2.156, 5.041, 15.593], [-2.163, 8.092, 15.541], [2.158, 8.081, 15.56], [-2.163, 5.029, 15.576], [-0.012, 9.612, 17.021], [0.005, 3.509, 17.024], [-0.004, 0.456, 17.031], [-0.0, 6.567, 17.039], [2.158, 3.506, 17.063], [2.157, 6.558, 17.068], [-2.164, 6.576, 17.068], [-2.164, 3.488, 17.076], [-2.171, 8.099, 18.67], [2.153, 5.031, 18.692], [2.163, 8.064, 18.676], [-2.161, 5.027, 18.695], [-0.005, 11.131, 18.72], [-0.004, 1.981, 18.715], [-0.003, 5.032, 18.702], [-0.004, 8.091, 18.71], [-0.007, 3.53, 20.328], [-0.009, 6.542, 20.346], [-0.001, 9.588, 20.321], [-0.0, 0.452, 20.356], [2.154, 6.558, 20.3], [-2.167, 3.514, 20.288], [-2.163, 6.558, 20.293], [2.159, 3.509, 20.291]]}}], "notes_on_the_results": {"notes": ["at electron barriers under 0.11 eV the Fermi level is inside r²SCAN's own conduction band, whose electrons may hold the barrier up", "the search could add or remove atoms at the chemical potentials given, as if from a reservoir, and the interface energy includes what that gained; had the two crystals been their only source, with pure elements left over, the same cells would give 1.74 J/m², or less if those elements reacted in turn"]}, "run_times": ["structure search with the learned potential PET-MAD, 3 runs (107 to 172 atoms): 484 to 566 s each on 16 vCPUs (AMD EPYC, Intel Xeon).", "r²SCAN relaxation in our DFT code, 2 runs (107 to 165 atoms): 153 to 386 s each on 16 vCPUs (AMD EPYC).", "r²SCAN single point in our DFT code (165 atoms): 761 s on 16 vCPUs (AMD EPYC).", "r²SCAN single point in our DFT code (107 atoms): 111 s on 16 vCPUs (AMD EPYC)."]}